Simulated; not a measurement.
{"formula": "LaBi2TaO7", "space_group": "Imma", "property": "orbital make-up of the electronic states", "method": {"name": "r²SCAN, with Löwdin's projections of the states", "program": "our DFT code", "known_error": "In our tests on 61 crystals, our DFT code and VASP agreed within 0.05 eV on a centre and 1 point on a share nine times in ten, but another choice of orbitals often changes a share by 10 to 60% of itself, and typically moves a centre by 0.1 eV, or by 0.3 for an early metal's d and 0.7 for a metal's p."}, "notes": ["Our DFT code projects the states on free atoms' orbitals, made orthogonal by Löwdin's method, and our own script averages over energy, so counts and shares are approximate.", "A shell's centre is the mean energy of the middle 80% of its filled states, over all its element's atoms, and its marks are the means around their 10% and 90% points. Its count includes its share of the bonds, so a formally empty shell has one too.", "What a shell has below the lowest energy that is counted, as in the 2s bands of N, O and F, is left out, so its count can be short.", "Energies are from the valence-band top, and states are counted down to −12 eV, or −17 for Bi 6s. A shell may have gaps between its marks, so its centre is a mean and needn't be a level. Weight in a distant band can pull a mark far out, and the centre too.", "The shares of the highest filled and the lowest empty state are means over any states that are degenerate with them. Those within 0.3 eV can differ, since a flatter band nearby can outweigh that state.", "The rest of the states lies in shells that aren't named, such as most elements' outer s, or in no orbital, as between the atoms. Most metals' empty p shells aren't projected on, so their neighbours' counts and shares take in part of that weight.", "The d shell of La is wide enough to take in part of the neighbours' states, so its weight in the filled states can be too high.", "The f shell of La is empty in the free atom, so its count is mixed in from other states, and its weight in the filled states depends much on the projection.", "These states are calculated without spin–orbit coupling, which would split Bi 6p and Ta 5d.", "The remaining notes are on the crystal's structure and ground state.", "With spin–orbit coupling a gap in r²SCAN is usually too narrow, so it needn't be nearer the real one than the gap without."], "structure": {"cell": {"a": 7.674, "b": 7.787, "c": 11.022}, "sites": [["La", "4c", 0.25, 0.25, 0.25], ["Bi", "4a", 0, 0, 0], ["Bi", "4d", 0.25, 0.25, 0.75], ["Ta", "4b", 0, 0, 0.5], ["O", "4e", 0, 0.25, 0.1284], ["O", "4e", 0, 0.25, 0.4725], ["O", "4e", 0, 0.25, 0.869], ["O", "16j", 0.1905, 0.0115, 0.6233]], "relaxed_in": "r²SCAN", "starting_structure": "a calculated one from the Materials Project"}, "values": {"filled_shells": {"La 5d": {"electrons_per_atom": 1.1, "centre_eV": -3.65, "lower_mark_eV": -5.6, "upper_mark_eV": -1.8}, "La 4f": {"electrons_per_atom": 0.2, "centre_eV": -2.43, "lower_mark_eV": -4.5, "upper_mark_eV": -1.3}, "Bi 6s": {"electrons_per_atom": 1.8, "centre_eV": -8.75, "lower_mark_eV": -10.5, "upper_mark_eV": -0.9}, "Bi 6p": {"electrons_per_atom": 1.2, "centre_eV": -4.27, "lower_mark_eV": -5.5, "upper_mark_eV": -2.5}, "Ta 5d": {"electrons_per_atom": 2.3, "centre_eV": -4.61, "lower_mark_eV": -6.0, "upper_mark_eV": -2.9}, "O 2p": {"electrons_per_atom": 4.9, "centre_eV": -3.08, "lower_mark_eV": -5.3, "upper_mark_eV": -1.4}}, "shares_within_0.3_eV_of_the_valence_band_top_percent": {"O 2p": 74, "Bi 6s": 20, "Ta 5d": 1, "La 5d": 1, "Bi 6p": 1, "the rest": 3}, "shares_within_0.3_eV_of_the_conduction_band_bottom_percent": {"Bi 6p": 63, "Ta 5d": 16, "O 2p": 8, "La 5d": 2, "La 4f": 1, "the rest": 9}, "shares_of_the_highest_filled_state_percent": {"O 2p": 77, "Bi 6s": 18, "La 5d": 2, "Ta 5d": 1, "the rest": 2}, "shares_of_the_lowest_empty_state_percent": {"Bi 6p": 66, "Ta 5d": 10, "O 2p": 9, "La 5d": 2, "Bi 6s": 1, "La 4f": 1, "the rest": 12}}, "ground_state": {"method": "r²SCAN", "program": "our DFT code", "energy_above_hull_meV_per_atom": 80, "magnetic_order": "none"}, "notes_on_the_results": {"notes": ["The remaining notes are on the crystal's structure and ground state.", "Without spin–orbit coupling, a wide gap in r²SCAN of an oxide of Bi is typically within about 10% of the measured edge of absorption."]}, "run_times": {"this_property": ["Our DFT code, r²SCAN single point with density of states (22 atoms, 5×5×5 k-mesh, 10×10×10 k-mesh for the density of states): 52 s on 16 vCPUs (AMD EPYC)."]}}